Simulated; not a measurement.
{"formula": "C12H22N10O8", "space_group": "P-1", "property": "orbital make-up of the electronic states", "method": {"name": "r²SCAN+rVV10, with Löwdin's projections of the states", "program": "our DFT code", "known_error": "In our tests on 61 crystals, our DFT code and VASP agreed within 0.05 eV on a centre and 1 point on a share nine times in ten, but another choice of orbitals often changes a share by 10 to 60% of itself, and typically moves a centre by 0.1 eV, or by 0.3 for an early metal's d and 0.7 for a metal's p."}, "notes": ["Our DFT code projects the states on free atoms' orbitals, made orthogonal by Löwdin's method, and our own script averages over energy, so counts and shares are approximate.", "A shell's centre is the mean energy of the middle 80% of its filled states, over all its element's atoms, and its marks are the means around their 10% and 90% points. Its count includes its share of the bonds, so a formally empty shell has one too.", "What a shell has below the lowest energy that is counted, as in the 2s bands of N, O and F, is left out, so its count can be short.", "Energies are from the valence-band top, and states are counted down to −12 eV. A shell may have gaps between its marks, so its centre is a mean and needn't be a level. Weight in a distant band can pull a mark far out, and the centre too.", "The shares of the highest filled and the lowest empty state are means over any states that are degenerate with them. Those within 0.3 eV can differ, since a flatter band nearby can outweigh that state.", "The rest of the states lies in shells that aren't named, such as most elements' outer s, or in no orbital, as between the atoms.", "The remaining notes are on the crystal's structure and ground state.", "In a crystal of molecules, the gap in r²SCAN+rVV10 was typically 35 to 45% narrower than by G₀W₀ in our tests."], "values": {"filled_shells": {"C 2p": {"electrons_per_atom": 2.7, "centre_eV": -5.36, "lower_mark_eV": -9.4, "upper_mark_eV": -1.4}, "H 1s": {"electrons_per_atom": 0.6, "centre_eV": -5.9, "lower_mark_eV": -9.5, "upper_mark_eV": -3.0}, "O 2p": {"electrons_per_atom": 4.6, "centre_eV": -3.15, "lower_mark_eV": -7.9, "upper_mark_eV": -0.7}, "N 2p": {"electrons_per_atom": 2.9, "centre_eV": -5.61, "lower_mark_eV": -9.3, "upper_mark_eV": -0.9}}, "shares_within_0.3_eV_of_the_valence_band_top_percent": {"O 2p": 67, "N 2p": 17, "C 2p": 12, "H 1s": 2, "the rest": 2}, "shares_within_0.3_eV_of_the_conduction_band_bottom_percent": {"N 2p": 82, "C 2p": 12, "H 1s": 3, "the rest": 2}, "shares_of_the_highest_filled_state_percent": {"O 2p": 55, "N 2p": 27, "C 2p": 15, "H 1s": 3, "the rest": 1}, "shares_of_the_lowest_empty_state_percent": {"N 2p": 81, "C 2p": 13, "H 1s": 3, "the rest": 3}}, "structure": {"cell": {"a": 6.305, "b": 7.412, "c": 9.514, "alpha": 99.26, "beta": 92.37, "gamma": 91.96}, "sites": [["C", "2i", 0.0187, 0.2451, 0.1467], ["C", "2i", 0.1494, 0.2843, 0.2817], ["C", "2i", 0.1704, 0.8463, 0.8433], ["C", "2i", 0.2007, 0.8754, 0.6947], ["C", "2i", 0.214, 0.3548, 0.9482], ["C", "2i", 0.2618, 0.8739, 0.9833], ["H", "2i", -0.0075, 0.7362, 0.5259], ["H", "2i", 0.0974, 0.0665, 0.3907], ["H", "2i", 0.1658, 0.4286, 0.3274], ["H", "2i", 0.1534, 0.4367, 0.8714], ["H", "2i", 0.1752, 0.814, 0.2655], ["H", "2i", 0.2369, 1.016, 0.6803], ["H", "2i", 0.3063, 0.2273, 0.2759], ["H", "2i", 0.3117, 0.2489, 0.8942], ["H", "2i", 0.3094, 0.441, 0.0329], ["H", "2i", 0.3186, 0.7872, 0.642], ["H", "2i", 0.3389, 0.824, 0.3933], ["O", "2i", 0.1833, 0.4564, 0.6061], ["O", "2i", 0.1914, 0.8509, 0.3692], ["O", "2i", 0.4034, 0.2382, 0.5578], ["O", "2i", 0.4842, 0.4678, 0.7272], ["N", "2i", 0.0172, 0.1839, 0.3757], ["N", "2i", 0.0369, 0.2724, 0.0109], ["N", "2i", 0.1328, 0.7997, 0.0707], ["N", "2i", 0.3582, 0.3893, 0.6312], ["N", "2i", 0.4451, 0.9655, 0.0444]], "relaxed_in": "r²SCAN+rVV10", "starting_structure": "a measured one from the Crystallography Open Database"}, "ground_state": {"method": "r²SCAN+rVV10", "program": "our DFT code", "energy_above_hull_meV_per_atom": 373, "magnetic_order": "none"}, "notes_on_the_results": {"notes": ["The remaining notes are on the crystal's structure and ground state.", "Its volume ends 5% smaller than in the measured structure from which it began. The calculation leaves out thermal and zero-point expansion."]}, "run_times": {"this_property": ["Our DFT code, r²SCAN+rVV10 single point with density of states (52 atoms, 48 k-points, 432-point k-mesh for the density of states): 77 s on 16 vCPUs (AMD EPYC)."]}}